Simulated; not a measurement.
{"conductor": "Cu2Al3 (D513)", "space_group": "P-3m1 (164)", "shape": "a free-standing wire along [0001]", "atoms_in_the_bare_cut's_repeat": "Al19Cu13", "nominal_diameter_nm_at_r²SCAN's_lattice": 1.09, "series": ["The wires of Cu2Al3 (D513) along [0001]", "Conductors' bare wires of about 1.25 nm in diameter"], "about": "The ballistic conductance counts the channels that are open along the current, with the atoms at rest. It's the most that this perfect periodic structure could pass, with ideal contacts, and isn't a resistivity: a real line conducts far less once it's longer than a mean free path, and roughness can scatter its surface's states most.", "method": "Plane-wave PAW DFT in VASP, in r²SCAN, PBEsol and RPBE, at 450 eV, with the datasets Al and Cu, about 11 Å of vacuum and no dipole correction. The structure is r²SCAN's, and in PBEsol and RPBE it's scaled evenly to that method's own bulk volume, without being relaxed again. The self-consistent run, which gives the work function, has a Gaussian smearing of 0.06 eV, and k-points that span 60 Å or more. In its fixed potential we took the bands and their slopes at 33 k-points in r²SCAN, on a mesh that is 3 times as fine near the Fermi level. Our own script then continued each level linearly across its cell of that mesh, found the chemical potential at 300 K, and averaged the number of open channels over the electrons' energies. The bulk's values are calculated likewise, along the same direction. The nominal diameter and cross-section are those of a cylinder that holds the conductor's atoms at the bulk's mean volume for an atom. The excess energy is at 0 K, over as much of the bulk crystal as its atoms make, with the rest as Cu metal. That is a lower bound, as the conductor may form a richer compound before it can stand beside that element. 1 fΩ m² is 10⁻¹⁵ Ω m², and one quantum is 77.5 µS.", "structure_found_by": "Of the round cuts of about this diameter through the crystal, we took the one that breaks the fewest bonds for its girth and keeps near the formula, by a count of bonds and not by DFT. It keeps r²SCAN's bulk lattice along its axis, in the shortest repeat. PBEsol relaxed all its atoms, both as cut and from a shaken start with no symmetry. The shaken one ended no lower, to within 9 meV, so r²SCAN then relaxed the other. Longer repeats and other packings weren't searched, so it needn't be the lowest form, and a real wire might reconstruct or break up. r²SCAN's relaxation has 0.1 eV of smearing, and k-points that span 80 Å or more. With those it also tried a start with parallel moments and one with mixed signs. No moment of 0.1 μB stayed that lowers the cell by 3 meV, so the final runs start with no spin.", "tests": "Our sums gave free electrons' exact conductance within 1% in one, two and three dimensions, but they can miscount at a node or a small gap, usually upwards, unless the mesh there is very fine. Several metals' bulk conductances are within about 1% of those that a second code, our DFT code, gave by another method, and CoSi's and CuAl2's within 3%. A finer mesh moved most tested bulks' by at most about 1%. In six wires, of Cu, Ru, Mo, NiAl, CoSi and NbAs, a cutoff of 600 eV, 5 Å more vacuum or denser k-points in the self-consistent run moved r²SCAN's conductance by at most 1.3%, its excess energy by 0.2% and its work function by 0.09 eV (2%). Two other settings matter more. ", "lab_check": "The conductance hasn't been checked against measurements. The work functions missed our check, on 24 clean faces of ten elements, in films of 1.5 nm or more, against Derry, Kern and Worth's recommended values (as arXiv:1902.07811 quotes them). On average r²SCAN's were 0.28 eV (5.9%) off, PBEsol's 0.20 eV (4.2%) and RPBE's 0.41 eV (8.7%), mostly too low, where our mark was 5%. Their changes between faces were 38 to 43% off, against a mark of 35%, though about 89% had the right sign.", "results": {"r²SCAN": {"ballistic_conductance_along": {"[0001]": {"in_quanta_of_2e2_over_h": 5.24, "per_area_of_the_cross_section_per_fOhm_m2": 0.437, "the_bulk's_per_fOhm_m2": 0.532, "over_the_bulk's": 0.821, "quanta_with_the_chemical_potential_shifted_by_eV": {"-0.2": 6.89, "-0.1": 6.76, "+0.1": 5.12, "+0.2": 7.46}, "conductivity_over_the_bulk's_if_all_states_had_one_lifetime": 0.553}}, "density_of_states_at_the_chemical_potential_per_eV_and_atom_of_the_conductor": 0.23, "the_bulk's_density_of_states": 0.19, "work_function_eV": 4.5, "excess_energy_eV_per_atom": 0.435, "excess_energy_per_nominal_surface_J_m2": 1.31}, "PBEsol": {"lengths_scaled_by": 1.0001, "ballistic_conductance_along": {"[0001]": {"in_quanta_of_2e2_over_h": 5.8, "per_area_of_the_cross_section_per_fOhm_m2": 0.483, "the_bulk's_per_fOhm_m2": 0.572, "over_the_bulk's": 0.844, "quanta_with_the_chemical_potential_shifted_by_eV": {"-0.2": 6.67, "-0.1": 6.87, "+0.1": 7.97, "+0.2": 7.54}, "conductivity_over_the_bulk's_if_all_states_had_one_lifetime": 0.559}}, "density_of_states_at_the_chemical_potential_per_eV_and_atom_of_the_conductor": 0.298, "the_bulk's_density_of_states": 0.234, "work_function_eV": 4.46, "excess_energy_eV_per_atom": 0.442, "excess_energy_per_nominal_surface_J_m2": 1.33}, "RPBE": {"lengths_scaled_by": 1.0197, "ballistic_conductance_along": {"[0001]": {"in_quanta_of_2e2_over_h": 7.34, "per_area_of_the_cross_section_per_fOhm_m2": 0.588, "the_bulk's_per_fOhm_m2": 0.614, "over_the_bulk's": 0.958, "quanta_with_the_chemical_potential_shifted_by_eV": {"-0.2": 6.06, "-0.1": 7.04, "+0.1": 8.35, "+0.2": 7.56}, "conductivity_over_the_bulk's_if_all_states_had_one_lifetime": 0.598}}, "density_of_states_at_the_chemical_potential_per_eV_and_atom_of_the_conductor": 0.408, "the_bulk's_density_of_states": 0.274, "work_function_eV": 4.32, "excess_energy_eV_per_atom": 0.344, "excess_energy_per_nominal_surface_J_m2": 1.0}}, "agreement_on_the_conductance_per_area": {"[0001]": {"range_across_methods_as_percent_of_their_mean": 30, "it_is": "below the bulk's in every method"}}, "inside_the_wire": {"about": "In r²SCAN. The shares of the conductance along [0001] weigh each state by its projections on the atoms' spheres, which favour d orbitals.", "a_bond_joins_atoms_of_the_ideal_cut_within_A": 3.0, "percent_of_the_bulk's_bonds_lost": 22, "mean_change_in_a_bond's_length_percent": -0.8, "widest_distance_across_between_nuclei_A": 9.3, "percent_of_atoms_that_lost_a_bond": 66, "percent_of_the_conductance_on_those": 71}, "structure_in_r²SCAN": {"repeat_A": [[4.9895, 0.0, 0.0]], "currents'_directions": {"[0001]": [1.0, 0.0, 0.0]}, "atoms_A": [["Al", 3.184, 5.125, 8.877], ["Cu", 0.726, 5.125, 8.877], ["Al", -0.042, 5.125, 6.546], ["Al", 1.754, 3.057, 7.683], ["Cu", 4.219, 3.13, 7.725], ["Al", 1.754, 7.193, 7.683], ["Cu", 4.219, 7.12, 7.725], ["Al", -0.042, 3.106, 10.042], ["Al", 1.754, 5.125, 11.265], ["Cu", 4.219, 5.125, 11.18], ["Al", -0.042, 7.144, 10.042], ["Al", 3.243, 3.05, 5.321], ["Cu", 0.729, 3.076, 5.362], ["Al", 3.243, 7.2, 5.321], ["Cu", 0.729, 7.173, 5.361], ["Al", 3.243, 1.008, 8.858], ["Cu", 0.729, 1.057, 8.861], ["Al", 0.096, 1.02, 6.507], ["Al", 1.771, 5.125, 4.338], ["Cu", 4.258, 5.126, 4.307], ["Al", 3.243, 9.242, 8.858], ["Cu", 0.729, 9.193, 8.861], ["Al", 3.243, 3.083, 12.451], ["Cu", 0.729, 3.105, 12.408], ["Al", 3.243, 7.167, 12.451], ["Cu", 0.729, 7.145, 12.409], ["Al", 0.096, 9.23, 6.507], ["Al", 1.771, 1.194, 11.146], ["Cu", 4.258, 1.166, 11.162], ["Al", 1.771, 9.055, 11.146], ["Cu", 4.258, 9.084, 11.16], ["Al", 0.096, 5.125, 13.617]]}, "run_times": ["r²SCAN relaxation of a bulk crystal, in VASP, 3 runs (1 to 5 atoms): 18 to 263 s each on 16 vCPUs (AMD EPYC).", "r²SCAN bands of a bulk crystal, in VASP (5 atoms): 396 s on 32 vCPUs (AMD EPYC).", "PBEsol relaxation of a bulk crystal, in VASP, 4 runs (1 to 5 atoms): 5 to 96 s each on 16 vCPUs (AMD EPYC).", "PBEsol bands of a bulk crystal, in VASP (5 atoms): 164 s on 32 vCPUs (AMD EPYC).", "RPBE relaxation of a bulk crystal, in VASP, 4 runs (1 to 5 atoms): 6 to 106 s each on 16 vCPUs (AMD EPYC, Intel Xeon).", "RPBE bands of a bulk crystal, in VASP (5 atoms): 156 s on 32 vCPUs (AMD EPYC).", "PBEsol relaxation of a wire, in VASP, 2 runs (32 atoms): 417 to 453 s each on 32 vCPUs (AMD EPYC, Intel Xeon).", "r²SCAN relaxation of a wire, in VASP (32 atoms): 672 s on 32 vCPUs (AMD EPYC).", "r²SCAN single point of a wire, in VASP, 2 runs (32 atoms): 1,026 to 1,474 s each on 32 vCPUs (AMD EPYC, Intel Xeon).", "r²SCAN bands of a wire, in VASP (32 atoms): 1,710 s on 32 vCPUs (Intel Xeon).", "r²SCAN single point of a bulk crystal, in VASP, 2 runs (1 to 5 atoms): 20 to 93 s each on 16 vCPUs (AMD EPYC).", "PBEsol bands of a wire, in VASP (32 atoms): 1,103 s on 32 vCPUs (AMD EPYC).", "PBEsol single point of a bulk crystal, in VASP, 2 runs (1 to 5 atoms): 9 to 25 s each on 16 vCPUs (AMD EPYC).", "RPBE bands of a wire, in VASP (32 atoms): 1,105 s on 32 vCPUs (Intel Xeon).", "RPBE single point of a bulk crystal, in VASP, 2 runs (1 to 5 atoms): 11 to 41 s each on 16 vCPUs (Intel Xeon)."]}